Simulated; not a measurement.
{"formula": "BaAg3As2", "space_group": "C2/m", "property": "optical response and colour of a metal", "method": {"name": "r²SCAN", "program": "dft", "known_error": "In our tests on 21 metals, its reflectance near 633 nm missed the measured one by 4 percentage points in the median, but by 19 to 28 in copper, TiN and AuAl₂, and in an earlier test by 38 in VN."}, "notes": ["The spectrum is that of independent particles, without local fields or spin–orbit coupling. The free electrons' damping isn't calculated, but taken as 0.1 eV. The transitions between bands are smeared by 0.1 eV, and their lifetimes, which would smooth peaks and dips, are left out.", "A reflectance is a flat surface's at normal incidence, and the colour is that of its mirror reflection in daylight. They and ε are means over polarisations. The film is free-standing and has that mean ε, and the sunlight is AM1.5G. The sphere is far smaller than the wavelength, and a value for a range is a mean over photon energy.", "r²SCAN puts the filled d bands of Ag too high, so any transitions from them begin too low, in a true metal by some tenths of an eV.", "The lowest plasmon is taken as the first energy at which ε₁ rises through zero with an ε₂ under 2, or under 5 if that zero is sharp. The strongest peak of energy loss can lie far higher. Over 8 eV ε₁ often grazes zero, so the plasmon can be many eV wide, and another zero could have counted. Its energy hasn't been tested against measurement."], "values": {"unscreened_plasma_energy_of_free_electrons_eV": 2.22, "least_unscreened_plasma_energy_over_polarisations_eV": 1.24, "polarisation_of_plasmon_and_onset": "in the direction in which the crystal conducts best", "lowest_plasmon_eV": 11.7, "interband_onset_eV": null, "reflectance_percent": {"450 nm": 44, "550 nm": 43, "633 nm": 40, "650 nm": 39}, "permittivity_at_633_nm": {"ε1": 11, "ε2": 12}, "interband_ε2": {"0.5 eV": 12, "0.75 eV": 7.6, "1 eV": 8.4, "1.25 eV": 11, "1.5 eV": 12, "2 eV": 12, "3 eV": 12, "5 eV": 8.0}, "colour_CIELAB": {"L*": 71, "a*": -1, "b*": -2, "C*": 3}, "sunlight_absorbed_by_an_opaque_piece_percent": 59, "daylight_through_a_10_nm_film_percent": 30, "width_of_hyperbolic_range_eV": 0.0, "absorption_of_a_small_sphere_in_water_um2_per_um3": {"400 to 700 nm": 12, "700 to 1350 nm": 4.8}, "mean_interband_ε2_from_800_to_2500_nm": 9.9}, "structure": {"cell": {"a": 16.711, "b": 4.468, "c": 8.042, "beta": 114.81}, "sites": [["Ba", "4i", 0.1468, 0, 0.0664], ["Ag", "4i", 0.0474, 0, 0.3858], ["Ag", "4i", 0.3106, 0, 0.5544], ["Ag", "4i", 0.4065, 0, 0.3329], ["As", "4i", 0.1929, 0, 0.6979], ["As", "4i", 0.4801, 0, 0.8249]], "relaxed_in": "r²SCAN", "starting_structure": "a calculated one from the Alexandria database"}, "ground_state": {"method": "r²SCAN", "program": "dft", "energy_above_hull_meV_per_atom": 20, "magnetic_order": "none"}, "notes_on_the_results": {"notes": ["The free electrons' plasma energy is 2.22 eV (2.8 along b, 2.4 at 3° from c and 1.2 nearly perpendicular to the bc plane). The plasmon is given for light polarised in the direction in which the crystal conducts best. That polarisation's ε₁ first rises through zero at 0.77 eV, but with an ε₂ of 7.0 that is too damped to count as a plasmon. The lowest zero that is sharp, or has little loss, is the plasmon at 11.70 eV.", "Up to 8 eV, the mean ε₂ of the transitions between bands has a local peak of 15 at 2.6 eV. For light polarised in the direction in which the crystal conducts best, the ε₂ of the transitions between bands is already over 1 at 0.3 eV, the lowest energy that is looked at, so no onset is given. A clear window, in which it stays under 1 just above the plasmon, is looked for only where the plasmon lies under 5 eV.", "At 633 nm, by axis, ε is 8.5 + 8.4i along b, 9.0 + 16i at 31° from a and 14 + 13i at 56° from c. Depending on the polarisation, the reflectance runs from 34 to 47%, a contrast of 13 points.", "The absorption of a small sphere of it in water has no strong, clear peak between 0.5 and 5 eV, but rises to 60 μm² per μm³ by 5 eV. The sphere's plasmon needs ε₁ near −3.5 and a small ε₂.", "From 2.63 eV to 3.87 eV, ε₁ is negative for one polarisation and positive for another, and that is the widest of several such stretches. But to count as hyperbolic it has to be larger in size than ε₂ in both, and no such range is 0.05 eV wide. Within that stretch it comes nearest at 3.12 eV, where ε is −2.6 + 12i at 10° from c and 5.2 + 11i along b."]}, "run_times": {"this_property": ["r²SCAN single point with independent-particle optics (12 atoms, 240 k-points, 60-point k-mesh for the optics, 185 bands, k·p interpolation between the k-points): 46 s on 16 vCPUs (AMD EPYC)."]}}